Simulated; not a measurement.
{"material": "amorphous Sc₀.₉Ga₀.₁O₁.₅ on GaN", "family": "amorphous insulators on GaN and silicon carbide", "design": {"channel": "GaN", "host": "Sc", "guest": "Ga", "share": 0.1, "nitrogen": 0}, "what": "one periodic stack of amorphous Sc₀.₉Ga₀.₁O₁.₅ and GaN(0001), with two interfaces", "formula": "Ga125Sc41H18N120O78", "method": "Quenched from the melt with the learned potential PET-MAD, and partly relaxed in r²SCAN with the channel's inner planes held. The barriers use this stack's line-up, HSE06 edges for the channel, and dielectric-dependent PBE0 edges for the vibrating glass. The channel is two mirrored halves, whose backs are capped with hydrogen and face each other across a gap.", "check_against_measurements": {"summary": "Barriers for holes were compared with 18 photoemission values from three groups, mostly of simple oxides on GaN. A change of insulator within one group's values was 0.63 eV off, against 1.03 eV for predicting no change, but among the metal oxides alone it was hardly better than predicting no change. Barriers for electrons failed the same check (1.6 eV off, no better than no change), and oxynitrides, the interface's own dipole and the other properties are unchecked.", "properties": {"barrier for holes": {"bar": "missed, with an error in a change of 0.63 eV, where 0.5 was allowed and predicting no change gives 1.03", "least_change_taken_as_resolved": "0.65 eV"}}, "failed": {"barrier for electrons": "an error in a change of 1.63 eV, against a bar of 0.50 and 1.60 for predicting no change"}}, "known_limit": "Against 12 measured cases on GaN and SiC, ten of this method's conduction edges were within about 0.8 eV, as often high as low. MgO's was about 3 eV too low, and that of an oxide of Al and Ti 1.5 eV too high. So a change in the barrier for electrons between insulators was no better than predicting none.", "caveats": ["By our own rule, a cell is partly crystallised if its cations' strongest Bragg peak is over half a perfect crystal's. Glassy ones have 0.15 to 0.4 of it, and some lie between.", "The hybrid's gaps of these glasses can miss those of real films by about 2 eV either way. Silica's is 9.9 eV against a measured 8.9 (Afanas'ev and Stesmans, 2000), and MgO's barriers on GaN are 2.3 eV for holes and 0.1 for electrons, against a measured 1.2 and 2.8 (Supardan and colleagues, 2019)."], "quench_ps": 13.8, "partly_crystallised": false, "strongest_bragg_peak_of_the_cations": 0.328, "barriers_ev": {"electrons": 2.26, "holes": 0.496}, "r2scan_gap_at_one_k_point_ev": 1.901, "largest_force_left_ev_angstrom": 0.089, "structure_from_learned_potential": {"lattice_angstrom": [[9.567, 5.524, 0.0], [-9.567, 5.524, 0.0], [0.0, 0.0, 46.572]], "sites_fractional": [["Ga", 0.9988, 0.4995, 0.6013], ["Ga", 0.1665, 0.8356, 0.6034], ["Ga", 0.997, 0.0, 0.6024], ["Ga", 0.1692, 0.3327, 0.6008], ["Ga", 0.3359, 0.6697, 0.6015], ["Ga", 0.3303, 0.1652, 0.603], ["Ga", 0.5024, 0.5034, 0.603], ["Ga", 0.6671, 0.8355, 0.603], ["Ga", 0.4995, 0.0002, 0.6023], ["Ga", 0.6685, 0.3363, 0.6021], ["Ga", 0.8344, 0.6674, 0.6041], ["Ga", 0.8321, 0.1657, 0.6024], ["N", 0.1669, 0.6683, 0.5891], ["N", 0.332, 0.0004, 0.5888], ["N", 0.1654, 0.1643, 0.5883], ["N", 0.3369, 0.5031, 0.5882], ["N", 0.5017, 0.8356, 0.5884], ["N", 0.4989, 0.3343, 0.5896], ["N", 0.6689, 0.6688, 0.5896], ["N", 0.8316, 0.0002, 0.5884], ["N", 0.6661, 0.168, 0.5888], ["N", 0.8337, 0.5017, 0.5884], ["N", 0.9993, 0.8332, 0.5894], ["N", 0.0002, 0.3325, 0.5887], ["Ga", 0.1668, 0.6673, 0.5469], ["Ga", 0.3329, 0.9999, 0.5469], ["Ga", 0.1665, 0.1659, 0.5466], ["Ga", 0.3344, 0.5007, 0.5465], ["Ga", 0.5007, 0.8339, 0.5466], ["Ga", 0.4996, 0.3334, 0.5471], ["Ga", 0.6673, 0.6671, 0.5472], ["Ga", 0.8331, 1.0, 0.5467], ["Ga", 0.6666, 0.1667, 0.5468], ["Ga", 0.8332, 0.5005, 0.5466], ["Ga", 0.9998, 0.833, 0.5472], ["Ga", 0.9998, 0.3329, 0.5466], ["N", 0.0, 0.5, 0.5329], ["N", 0.1667, 0.8333, 0.5329], ["N", 0.0, 0.0, 0.5329], ["N", 0.1667, 0.3333, 0.5329], ["N", 0.3333, 0.6667, 0.5329], ["N", 0.3333, 0.1667, 0.5329], ["N", 0.5, 0.5, 0.5329], ["N", 0.6667, 0.8333, 0.5329], ["N", 0.5, 0.0, 0.5329], ["N", 0.6667, 0.3333, 0.5329], ["N", 0.8333, 0.6667, 0.5329], ["N", 0.8333, 0.1667, 0.5329], ["Ga", 0.0, 0.5, 0.4909], ["Ga", 0.1667, 0.8333, 0.4909], ["Ga", 0.0, 0.0, 0.4909], ["Ga", 0.1667, 0.3333, 0.4909], ["Ga", 0.3333, 0.6667, 0.4909], ["Ga", 0.3333, 0.1667, 0.4909], ["Ga", 0.5, 0.5, 0.4909], ["Ga", 0.6667, 0.8333, 0.4909], ["Ga", 0.5, 0.0, 0.4909], ["Ga", 0.6667, 0.3333, 0.4909], ["Ga", 0.8333, 0.6667, 0.4909], ["Ga", 0.8333, 0.1667, 0.4909], ["N", 0.1667, 0.6667, 0.4772], ["N", 0.3333, 1.0, 0.4772], ["N", 0.1667, 0.1667, 0.4772], ["N", 0.3333, 0.5, 0.4772], ["N", 0.5, 0.8333, 0.4772], ["N", 0.5, 0.3333, 0.4772], ["N", 0.6667, 0.6667, 0.4772], ["N", 0.8333, 1.0, 0.4772], ["N", 0.6667, 0.1667, 0.4772], ["N", 0.8333, 0.5, 0.4772], ["N", 0.0, 0.8333, 0.4772], ["N", 1.0, 0.3333, 0.4772], ["Ga", 0.1667, 0.6667, 0.4352], ["Ga", 0.3333, 1.0, 0.4352], ["Ga", 0.1667, 0.1667, 0.4352], ["Ga", 0.3333, 0.5, 0.4352], ["Ga", 0.5, 0.8333, 0.4352], ["Ga", 0.5, 0.3333, 0.4352], ["Ga", 0.6667, 0.6667, 0.4352], ["Ga", 0.8333, 1.0, 0.4352], ["Ga", 0.6667, 0.1667, 0.4352], ["Ga", 0.8333, 0.5, 0.4352], ["Ga", 0.0, 0.8333, 0.4352], ["Ga", 1.0, 0.3333, 0.4352], ["N", 0.0, 0.5, 0.4214], ["N", 0.1667, 0.8333, 0.4214], ["N", 0.0, 0.0, 0.4214], ["N", 0.1667, 0.3333, 0.4214], ["N", 0.3333, 0.6667, 0.4214], ["N", 0.3333, 0.1667, 0.4214], ["N", 0.5, 0.5, 0.4214], ["N", 0.6667, 0.8333, 0.4214], ["N", 0.5, 0.0, 0.4214], ["N", 0.6667, 0.3333, 0.4214], ["N", 0.8333, 0.6667, 0.4214], ["N", 0.8333, 0.1667, 0.4214], ["Ga", 0.0, 0.5, 0.3794], ["Ga", 0.1667, 0.8333, 0.3794], ["Ga", 0.0, 0.0, 0.3794], ["Ga", 0.1667, 0.3333, 0.3794], ["Ga", 0.3333, 0.6667, 0.3794], ["Ga", 0.3333, 0.1667, 0.3794], ["Ga", 0.5, 0.5, 0.3794], ["Ga", 0.6667, 0.8333, 0.3794], ["Ga", 0.5, 0.0, 0.3794], ["Ga", 0.6667, 0.3333, 0.3794], ["Ga", 0.8333, 0.6667, 0.3794], ["Ga", 0.8333, 0.1667, 0.3794], ["N", 0.1667, 0.6667, 0.3656], ["N", 0.3333, 1.0, 0.3656], ["N", 0.1667, 0.1667, 0.3656], ["N", 0.3333, 0.5, 0.3656], ["N", 0.5, 0.8333, 0.3656], ["N", 0.5, 0.3333, 0.3656], ["N", 0.6667, 0.6667, 0.3656], ["N", 0.8333, 1.0, 0.3656], ["N", 0.6667, 0.1667, 0.3656], ["N", 0.8333, 0.5, 0.3656], ["N", 0.0, 0.8333, 0.3656], ["N", 1.0, 0.3333, 0.3656], ["H", 0.3333, 1.0, 0.3437], ["H", 0.1667, 0.1667, 0.3437], ["H", 0.3333, 0.5, 0.3437], ["H", 0.5, 0.8333, 0.3437], ["H", 0.6667, 0.6667, 0.3437], ["H", 0.6667, 0.1667, 0.3437], ["H", 0.8333, 0.5, 0.3437], ["H", 0.0, 0.8333, 0.3437], ["H", 1.0, 0.3333, 0.3437], ["Ga", 0.0028, 0.5004, 0.9997], ["Ga", 0.1711, 0.8339, 0.999], ["Ga", 0.0045, 0.0002, 0.007], ["Ga", 0.1727, 0.3386, 0.9996], ["Ga", 0.3408, 0.6673, 0.9974], ["Ga", 0.339, 0.1708, 0.9994], ["Ga", 0.499, 0.4968, 0.9999], ["Ga", 0.6669, 0.8305, 0.0074], ["Ga", 0.5062, 0.0034, 0.0001], ["Ga", 0.6678, 0.3359, 0.9982], ["Ga", 0.8383, 0.6651, 0.996], ["Ga", 0.8354, 0.172, 0.9994], ["N", 0.1733, 0.6683, 0.0126], ["N", 0.3365, 0.0011, 0.0131], ["N", 0.17, 0.1688, 0.0135], ["N", 0.3367, 0.5032, 0.0144], ["N", 0.503, 0.8358, 0.0143], ["N", 0.5028, 0.3333, 0.0145], ["N", 0.6719, 0.6657, 0.0127], ["N", 0.8356, 0.0013, 0.013], ["N", 0.6693, 0.1696, 0.0137], ["N", 0.8351, 0.5004, 0.013], ["N", 0.0028, 0.8324, 0.0135], ["N", 0.0031, 0.3338, 0.0139], ["Ga", 0.1678, 0.6665, 0.0549], ["Ga", 0.3335, 0.0002, 0.0552], ["Ga", 0.1697, 0.1696, 0.0563], ["Ga", 0.3339, 0.501, 0.0556], ["Ga", 0.4976, 0.8332, 0.0565], ["Ga", 0.5009, 0.333, 0.0557], ["Ga", 0.6674, 0.6637, 0.0559], ["Ga", 0.8338, 0.0021, 0.0572], ["Ga", 0.6667, 0.1679, 0.0555], ["Ga", 0.8332, 0.4992, 0.0549], ["Ga", 0.0002, 0.8306, 0.0561], ["Ga", 0.0009, 0.3342, 0.0555], ["N", 0.0, 0.5, 0.0695], ["N", 0.1667, 0.8333, 0.0695], ["N", 0.0, 0.0, 0.0695], ["N", 0.1667, 0.3333, 0.0695], ["N", 0.3333, 0.6667, 0.0695], ["N", 0.3333, 0.1667, 0.0695], ["N", 0.5, 0.5, 0.0695], ["N", 0.6667, 0.8333, 0.0695], ["N", 0.5, 0.0, 0.0695], ["N", 0.6667, 0.3333, 0.0695], ["N", 0.8333, 0.6667, 0.0695], ["N", 0.8333, 0.1667, 0.0695], ["Ga", 0.0, 0.5, 0.1115], ["Ga", 0.1667, 0.8333, 0.1115], ["Ga", 0.0, 0.0, 0.1115], ["Ga", 0.1667, 0.3333, 0.1115], ["Ga", 0.3333, 0.6667, 0.1115], ["Ga", 0.3333, 0.1667, 0.1115], ["Ga", 0.5, 0.5, 0.1115], ["Ga", 0.6667, 0.8333, 0.1115], ["Ga", 0.5, 0.0, 0.1115], ["Ga", 0.6667, 0.3333, 0.1115], ["Ga", 0.8333, 0.6667, 0.1115], ["Ga", 0.8333, 0.1667, 0.1115], ["N", 0.1667, 0.6667, 0.1253], ["N", 0.3333, 1.0, 0.1253], ["N", 0.1667, 0.1667, 0.1253], ["N", 0.3333, 0.5, 0.1253], ["N", 0.5, 0.8333, 0.1253], ["N", 0.5, 0.3333, 0.1253], ["N", 0.6667, 0.6667, 0.1253], ["N", 0.8333, 1.0, 0.1253], ["N", 0.6667, 0.1667, 0.1253], ["N", 0.8333, 0.5, 0.1253], ["N", 0.0, 0.8333, 0.1253], ["N", 1.0, 0.3333, 0.1253], ["Ga", 0.1667, 0.6667, 0.1673], ["Ga", 0.3333, 1.0, 0.1673], ["Ga", 0.1667, 0.1667, 0.1673], ["Ga", 0.3333, 0.5, 0.1673], ["Ga", 0.5, 0.8333, 0.1673], ["Ga", 0.5, 0.3333, 0.1673], ["Ga", 0.6667, 0.6667, 0.1673], ["Ga", 0.8333, 1.0, 0.1673], ["Ga", 0.6667, 0.1667, 0.1673], ["Ga", 0.8333, 0.5, 0.1673], ["Ga", 0.0, 0.8333, 0.1673], ["Ga", 1.0, 0.3333, 0.1673], ["N", 0.0, 0.5, 0.181], ["N", 0.1667, 0.8333, 0.181], ["N", 0.0, 0.0, 0.181], ["N", 0.1667, 0.3333, 0.181], ["N", 0.3333, 0.6667, 0.181], ["N", 0.3333, 0.1667, 0.181], ["N", 0.5, 0.5, 0.181], ["N", 0.6667, 0.8333, 0.181], ["N", 0.5, 0.0, 0.181], ["N", 0.6667, 0.3333, 0.181], ["N", 0.8333, 0.6667, 0.181], ["N", 0.8333, 0.1667, 0.181], ["Ga", 0.0, 0.5, 0.2231], ["Ga", 0.1667, 0.8333, 0.2231], ["Ga", 0.0, 0.0, 0.2231], ["Ga", 0.1667, 0.3333, 0.2231], ["Ga", 0.3333, 0.6667, 0.2231], ["Ga", 0.3333, 0.1667, 0.2231], ["Ga", 0.5, 0.5, 0.2231], ["Ga", 0.6667, 0.8333, 0.2231], ["Ga", 0.5, 0.0, 0.2231], ["Ga", 0.6667, 0.3333, 0.2231], ["Ga", 0.8333, 0.6667, 0.2231], ["Ga", 0.8333, 0.1667, 0.2231], ["N", 0.1667, 0.6667, 0.2368], ["N", 0.3333, 1.0, 0.2368], ["N", 0.1667, 0.1667, 0.2368], ["N", 0.3333, 0.5, 0.2368], ["N", 0.5, 0.8333, 0.2368], ["N", 0.5, 0.3333, 0.2368], ["N", 0.6667, 0.6667, 0.2368], ["N", 0.8333, 1.0, 0.2368], ["N", 0.6667, 0.1667, 0.2368], ["N", 0.8333, 0.5, 0.2368], ["N", 0.0, 0.8333, 0.2368], ["N", 1.0, 0.3333, 0.2368], ["H", 0.3333, 1.0, 0.2587], ["H", 0.1667, 0.1667, 0.2587], ["H", 0.3333, 0.5, 0.2587], ["H", 0.5, 0.8333, 0.2587], ["H", 0.6667, 0.6667, 0.2587], ["H", 0.6667, 0.1667, 0.2587], ["H", 0.8333, 0.5, 0.2587], ["H", 0.0, 0.8333, 0.2587], ["H", 1.0, 0.3333, 0.2587], ["Sc", 0.7073, 0.812, 0.8384], ["O", 0.7907, 0.8615, 0.7505], ["O", 0.3535, 0.1069, 0.8577], ["O", 0.1795, 0.8395, 0.9593], ["O", 0.9544, 0.0044, 0.6973], ["Sc", 0.518, 0.3346, 0.7746], ["O", 0.0544, 0.7658, 0.8383], ["Sc", 0.2239, 0.9493, 0.8299], ["O", 0.6502, 0.1598, 0.855], ["O", 0.6679, 0.2021, 0.6916], ["Sc", 0.5535, 0.0281, 0.7165], ["Sc", 0.113, 0.9993, 0.6703], ["O", 0.1781, 0.3487, 0.9607], ["O", 0.1748, 0.4326, 0.7416], ["Sc", 0.8397, 0.6286, 0.8513], ["O", 0.3959, 0.6817, 0.9597], ["Sc", 0.2737, 0.6241, 0.7179], ["O", 0.3428, 0.6759, 0.6416], ["O", 0.916, 0.4921, 0.8465], ["O", 0.9633, 0.7638, 0.7603], ["O", 0.3649, 0.1889, 0.8014], ["O", 0.3455, 0.1687, 0.96], ["O", 0.2128, 0.1877, 0.6943], ["O", 0.4994, 0.1653, 0.9152], ["O", 0.4347, 0.6576, 0.7471], ["O", 0.3611, 0.8757, 0.9105], ["O", 0.516, 0.5154, 0.6442], ["Sc", 0.0008, 0.6596, 0.6678], ["Sc", 0.3533, 0.0071, 0.9408], ["Sc", 0.6849, 0.1823, 0.9336], ["Sc", 0.7884, 0.3084, 0.8273], ["O", 0.6444, 0.015, 0.9058], ["O", 0.7464, 0.7185, 0.871], ["Sc", 0.1172, 0.6352, 0.8208], ["Sc", 0.1903, 0.1635, 0.7802], ["O", 0.2702, 0.6103, 0.7955], ["Ga", 0.1599, 0.8513, 0.7587], ["O", 0.0145, 0.5039, 0.9601], ["O", 0.1373, 0.3003, 0.8023], ["Sc", 0.3424, 0.3419, 0.6664], ["O", 0.2551, 0.7689, 0.7422], ["Sc", 0.6141, 0.8008, 0.7271], ["O", 0.3448, 0.3085, 0.7479], ["Sc", 0.5032, 0.837, 0.9282], ["O", 0.3354, 0.8597, 0.8527], ["Sc", 0.5375, 0.5495, 0.8757], ["O", 0.0617, 0.0001, 0.8058], ["O", 0.0059, 0.1521, 0.7553], ["Sc", 0.5055, 0.1715, 0.6628], ["Sc", 0.0254, 0.6676, 0.9383], ["O", 0.6677, 0.3732, 0.805], ["Sc", 0.4708, 0.2965, 0.8396], ["O", 0.4845, 0.472, 0.962], ["Sc", 0.3562, 0.167, 0.7211], ["Sc", 0.062, 0.2191, 0.7148], ["O", 0.4551, 0.4197, 0.9108], ["Sc", 0.4669, 0.0377, 0.8767], ["O", 0.7027, 0.4786, 0.7511], ["O", 0.1588, 0.4424, 0.9092], ["O", 0.9807, 0.998, 0.6419], ["O", 0.8361, 0.1814, 0.9606], ["Ga", 0.3456, 0.4734, 0.7605], ["Sc", 0.7925, 0.0622, 0.7642], ["O", 0.1989, 0.3481, 0.6395], ["O", 0.4379, 0.671, 0.9029], ["Sc", 0.5063, 0.6796, 0.6662], ["Sc", 0.8852, 0.8151, 0.7176], ["O", 0.2065, 0.0276, 0.748], ["Sc", 0.0197, 0.357, 0.7736], ["O", 0.8415, 0.2666, 0.745], ["O", 0.3753, 0.3956, 0.8519], ["O", 0.7987, 0.9495, 0.8015], ["O", 0.0074, 0.3236, 0.6867], ["O", 0.0346, 0.8182, 0.6938], ["Sc", 0.2803, 0.7057, 0.8818], ["O", 0.5157, 0.9995, 0.9601], ["O", 0.0749, 0.6353, 0.8986], ["Sc", 0.9508, 0.1312, 0.8242], ["O", 0.8603, 0.2826, 0.9067], ["Sc", 0.3307, 0.8395, 0.6665], ["O", 0.9737, 0.5072, 0.7896], ["O", 0.503, 0.3325, 0.688], ["O", 0.5078, 0.6756, 0.8423], ["O", 0.3265, 0.1649, 0.6433], ["Sc", 0.0165, 0.3429, 0.9396], ["Ga", 0.4965, 0.3292, 0.9397], ["Sc", 0.8251, 0.5607, 0.7838], ["O", 0.7097, 0.988, 0.705], ["O", 0.6796, 0.6976, 0.697], ["O", 0.9961, 0.4899, 0.6416], ["O", 0.191, 0.5529, 0.8511], ["Ga", 0.8954, 0.8605, 0.7866], ["O", 0.4528, 0.7948, 0.6962], ["Sc", 0.1621, 0.4815, 0.6615], ["O", 0.5336, 0.1945, 0.7416], ["Sc", 0.7321, 0.3438, 0.7267], ["O", 0.8499, 0.2043, 0.7987], ["O", 0.8211, 0.1568, 0.6423], ["Sc", 0.3806, 0.7883, 0.7755], ["Sc", 0.8388, 0.3186, 0.6662], ["O", 0.4787, 0.9965, 0.6417], ["O", 0.8363, 0.6471, 0.6437], ["O", 0.3805, 0.0186, 0.6938], ["Sc", 0.6781, 0.5099, 0.6697], ["O", 0.6732, 0.3394, 0.6423], ["O", 0.3292, 0.5074, 0.6872], ["Sc", 0.0189, 0.4385, 0.8779], ["O", 0.4481, 0.4759, 0.7916], ["O", 0.5742, 0.94, 0.7552], ["Ga", 0.7801, 0.1264, 0.8767], ["O", 0.7994, 0.6989, 0.8111], ["Sc", 0.3456, 0.4978, 0.9326], ["Sc", 0.8129, 0.9985, 0.6663], ["O", 0.8324, 0.4905, 0.691], ["O", 0.6508, 0.3245, 0.9585], ["O", 0.2428, 0.8465, 0.7943], ["O", 0.8154, 0.0009, 0.8571], ["O", 0.9352, 0.2643, 0.8527], ["O", 0.8744, 0.6763, 0.9584], ["O", 0.1621, 0.8352, 0.6439], ["Sc", 0.3347, 0.5085, 0.8248], ["O", 0.1679, 0.6482, 0.6852], ["O", 0.6618, 0.8371, 0.6431], ["O", 0.6417, 0.455, 0.8592]]}, "structure_after_r2scan": {"lattice_angstrom": [[9.567, 5.524, 0.0], [-9.567, 5.524, 0.0], [0.0, 0.0, 46.572]], "sites_fractional": [["Ga", 0.9952, 0.4963, 0.6014], ["Ga", 0.1627, 0.8327, 0.6036], ["Ga", 0.9939, 0.9973, 0.6027], ["Ga", 0.1661, 0.3304, 0.6007], ["Ga", 0.3326, 0.667, 0.6017], ["Ga", 0.3269, 0.1627, 0.603], ["Ga", 0.499, 0.5007, 0.6032], ["Ga", 0.6637, 0.8325, 0.6031], ["Ga", 0.4957, 0.9972, 0.6024], ["Ga", 0.6649, 0.3332, 0.6022], ["Ga", 0.8308, 0.6641, 0.6041], ["Ga", 0.8284, 0.1624, 0.6026], ["N", 0.1636, 0.6656, 0.5892], ["N", 0.3284, 0.9977, 0.5888], ["N", 0.1621, 0.1618, 0.5883], ["N", 0.3342, 0.501, 0.5883], ["N", 0.4987, 0.8331, 0.5885], ["N", 0.4959, 0.332, 0.5896], ["N", 0.6658, 0.6662, 0.5896], ["N", 0.8288, 0.9974, 0.5885], ["N", 0.6628, 0.1651, 0.5888], ["N", 0.8305, 0.4987, 0.5884], ["N", 0.996, 0.8306, 0.5894], ["N", 0.9969, 0.3296, 0.5887], ["Ga", 0.1665, 0.6672, 0.5471], ["Ga", 0.3326, 0.9997, 0.5471], ["Ga", 0.1662, 0.1656, 0.5467], ["Ga", 0.3343, 0.5006, 0.5467], ["Ga", 0.5004, 0.8338, 0.5468], ["Ga", 0.4993, 0.3333, 0.5473], ["Ga", 0.667, 0.6669, 0.5474], ["Ga", 0.8328, 0.9997, 0.5469], ["Ga", 0.6662, 0.1665, 0.547], ["Ga", 0.8329, 0.5003, 0.5468], ["Ga", 0.9995, 0.8328, 0.5474], ["Ga", 0.9994, 0.3326, 0.5468], ["N", 0.0, 0.5, 0.5329], ["N", 0.1667, 0.8333, 0.5329], ["N", 0.0, 0.0, 0.5329], ["N", 0.1667, 0.3333, 0.5329], ["N", 0.3333, 0.6667, 0.5329], ["N", 0.3333, 0.1667, 0.5329], ["N", 0.5, 0.5, 0.5329], ["N", 0.6667, 0.8333, 0.5329], ["N", 0.5, 0.0, 0.5329], ["N", 0.6667, 0.3333, 0.5329], ["N", 0.8333, 0.6667, 0.5329], ["N", 0.8333, 0.1667, 0.5329], ["Ga", 0.0, 0.5, 0.4909], ["Ga", 0.1667, 0.8333, 0.4909], ["Ga", 0.0, 0.0, 0.4909], ["Ga", 0.1667, 0.3333, 0.4909], ["Ga", 0.3333, 0.6667, 0.4909], ["Ga", 0.3333, 0.1667, 0.4909], ["Ga", 0.5, 0.5, 0.4909], ["Ga", 0.6667, 0.8333, 0.4909], ["Ga", 0.5, 0.0, 0.4909], ["Ga", 0.6667, 0.3333, 0.4909], ["Ga", 0.8333, 0.6667, 0.4909], ["Ga", 0.8333, 0.1667, 0.4909], ["N", 0.1667, 0.6667, 0.4772], ["N", 0.3333, 1.0, 0.4772], ["N", 0.1667, 0.1667, 0.4772], ["N", 0.3333, 0.5, 0.4772], ["N", 0.5, 0.8333, 0.4772], ["N", 0.5, 0.3333, 0.4772], ["N", 0.6667, 0.6667, 0.4772], ["N", 0.8333, 1.0, 0.4772], ["N", 0.6667, 0.1667, 0.4772], ["N", 0.8333, 0.5, 0.4772], ["N", 0.0, 0.8333, 0.4772], ["N", 1.0, 0.3333, 0.4772], ["Ga", 0.1667, 0.6667, 0.4352], ["Ga", 0.3333, 1.0, 0.4352], ["Ga", 0.1667, 0.1667, 0.4352], ["Ga", 0.3333, 0.5, 0.4352], ["Ga", 0.5, 0.8333, 0.4352], ["Ga", 0.5, 0.3333, 0.4352], ["Ga", 0.6667, 0.6667, 0.4352], ["Ga", 0.8333, 1.0, 0.4352], ["Ga", 0.6667, 0.1667, 0.4352], ["Ga", 0.8333, 0.5, 0.4352], ["Ga", 0.0, 0.8333, 0.4352], ["Ga", 1.0, 0.3333, 0.4352], ["N", 0.0, 0.5, 0.4214], ["N", 0.1667, 0.8333, 0.4214], ["N", 0.0, 0.0, 0.4214], ["N", 0.1667, 0.3333, 0.4214], ["N", 0.3333, 0.6667, 0.4214], ["N", 0.3333, 0.1667, 0.4214], ["N", 0.5, 0.5, 0.4214], ["N", 0.6667, 0.8333, 0.4214], ["N", 0.5, 0.0, 0.4214], ["N", 0.6667, 0.3333, 0.4214], ["N", 0.8333, 0.6667, 0.4214], ["N", 0.8333, 0.1667, 0.4214], ["Ga", 0.0, 0.5, 0.3794], ["Ga", 0.1667, 0.8333, 0.3794], ["Ga", 0.0, 0.0, 0.3794], ["Ga", 0.1667, 0.3333, 0.3794], ["Ga", 0.3333, 0.6667, 0.3794], ["Ga", 0.3333, 0.1667, 0.3794], ["Ga", 0.5, 0.5, 0.3794], ["Ga", 0.6667, 0.8333, 0.3794], ["Ga", 0.5, 0.0, 0.3794], ["Ga", 0.6667, 0.3333, 0.3794], ["Ga", 0.8333, 0.6667, 0.3794], ["Ga", 0.8333, 0.1667, 0.3794], ["N", 0.1667, 0.6667, 0.3656], ["N", 0.3333, 1.0, 0.3656], ["N", 0.1667, 0.1667, 0.3656], ["N", 0.3333, 0.5, 0.3656], ["N", 0.5, 0.8333, 0.3656], ["N", 0.5, 0.3333, 0.3656], ["N", 0.6667, 0.6667, 0.3656], ["N", 0.8333, 1.0, 0.3656], ["N", 0.6667, 0.1667, 0.3656], ["N", 0.8333, 0.5, 0.3656], ["N", 0.0, 0.8333, 0.3656], ["N", 1.0, 0.3333, 0.3656], ["H", 0.3333, 1.0, 0.3437], ["H", 0.1667, 0.1667, 0.3437], ["H", 0.3333, 0.5, 0.3437], ["H", 0.5, 0.8333, 0.3437], ["H", 0.6667, 0.6667, 0.3437], ["H", 0.6667, 0.1667, 0.3437], ["H", 0.8333, 0.5, 0.3437], ["H", 0.0, 0.8333, 0.3437], ["H", 1.0, 0.3333, 0.3437], ["Ga", 0.0018, 0.5011, 0.9996], ["Ga", 0.1701, 0.8345, 0.9992], ["Ga", 0.0038, 0.0006, 0.0066], ["Ga", 0.1713, 0.339, 0.9993], ["Ga", 0.3391, 0.667, 0.9974], ["Ga", 0.3379, 0.1713, 0.9994], ["Ga", 0.4973, 0.4965, 0.9994], ["Ga", 0.6658, 0.8305, 0.0067], ["Ga", 0.5047, 0.0033, 0.9997], ["Ga", 0.666, 0.336, 0.9979], ["Ga", 0.837, 0.6654, 0.9961], ["Ga", 0.8342, 0.173, 0.9993], ["N", 0.1721, 0.6686, 0.0127], ["N", 0.3361, 0.0018, 0.0132], ["N", 0.1693, 0.1695, 0.0135], ["N", 0.3357, 0.5032, 0.0143], ["N", 0.5022, 0.8359, 0.0142], ["N", 0.5019, 0.3338, 0.0145], ["N", 0.6704, 0.6656, 0.0126], ["N", 0.8348, 0.0019, 0.013], ["N", 0.6679, 0.1698, 0.0136], ["N", 0.8339, 0.5004, 0.0129], ["N", 0.0019, 0.8329, 0.0136], ["N", 0.0022, 0.3346, 0.0139], ["Ga", 0.1677, 0.6664, 0.0548], ["Ga", 0.3336, 0.0003, 0.0551], ["Ga", 0.1696, 0.1697, 0.0561], ["Ga", 0.3337, 0.5009, 0.0554], ["Ga", 0.4975, 0.8333, 0.0562], ["Ga", 0.501, 0.3332, 0.0555], ["Ga", 0.6673, 0.6637, 0.0556], ["Ga", 0.8335, 0.0021, 0.0568], ["Ga", 0.6664, 0.168, 0.0552], ["Ga", 0.833, 0.4991, 0.0547], ["Ga", 0.0001, 0.8307, 0.0559], ["Ga", 0.0008, 0.3344, 0.0553], ["N", 0.0, 0.5, 0.0695], ["N", 0.1667, 0.8333, 0.0695], ["N", 0.0, 0.0, 0.0695], ["N", 0.1667, 0.3333, 0.0695], ["N", 0.3333, 0.6667, 0.0695], ["N", 0.3333, 0.1667, 0.0695], ["N", 0.5, 0.5, 0.0695], ["N", 0.6667, 0.8333, 0.0695], ["N", 0.5, 0.0, 0.0695], ["N", 0.6667, 0.3333, 0.0695], ["N", 0.8333, 0.6667, 0.0695], ["N", 0.8333, 0.1667, 0.0695], ["Ga", 0.0, 0.5, 0.1115], ["Ga", 0.1667, 0.8333, 0.1115], ["Ga", 0.0, 0.0, 0.1115], ["Ga", 0.1667, 0.3333, 0.1115], ["Ga", 0.3333, 0.6667, 0.1115], ["Ga", 0.3333, 0.1667, 0.1115], ["Ga", 0.5, 0.5, 0.1115], ["Ga", 0.6667, 0.8333, 0.1115], ["Ga", 0.5, 0.0, 0.1115], ["Ga", 0.6667, 0.3333, 0.1115], ["Ga", 0.8333, 0.6667, 0.1115], ["Ga", 0.8333, 0.1667, 0.1115], ["N", 0.1667, 0.6667, 0.1253], ["N", 0.3333, 1.0, 0.1253], ["N", 0.1667, 0.1667, 0.1253], ["N", 0.3333, 0.5, 0.1253], ["N", 0.5, 0.8333, 0.1253], ["N", 0.5, 0.3333, 0.1253], ["N", 0.6667, 0.6667, 0.1253], ["N", 0.8333, 1.0, 0.1253], ["N", 0.6667, 0.1667, 0.1253], ["N", 0.8333, 0.5, 0.1253], ["N", 0.0, 0.8333, 0.1253], ["N", 1.0, 0.3333, 0.1253], ["Ga", 0.1667, 0.6667, 0.1673], ["Ga", 0.3333, 1.0, 0.1673], ["Ga", 0.1667, 0.1667, 0.1673], ["Ga", 0.3333, 0.5, 0.1673], ["Ga", 0.5, 0.8333, 0.1673], ["Ga", 0.5, 0.3333, 0.1673], ["Ga", 0.6667, 0.6667, 0.1673], ["Ga", 0.8333, 1.0, 0.1673], ["Ga", 0.6667, 0.1667, 0.1673], ["Ga", 0.8333, 0.5, 0.1673], ["Ga", 0.0, 0.8333, 0.1673], ["Ga", 1.0, 0.3333, 0.1673], ["N", 0.0, 0.5, 0.181], ["N", 0.1667, 0.8333, 0.181], ["N", 0.0, 0.0, 0.181], ["N", 0.1667, 0.3333, 0.181], ["N", 0.3333, 0.6667, 0.181], ["N", 0.3333, 0.1667, 0.181], ["N", 0.5, 0.5, 0.181], ["N", 0.6667, 0.8333, 0.181], ["N", 0.5, 0.0, 0.181], ["N", 0.6667, 0.3333, 0.181], ["N", 0.8333, 0.6667, 0.181], ["N", 0.8333, 0.1667, 0.181], ["Ga", 0.0, 0.5, 0.2231], ["Ga", 0.1667, 0.8333, 0.2231], ["Ga", 0.0, 0.0, 0.2231], ["Ga", 0.1667, 0.3333, 0.2231], ["Ga", 0.3333, 0.6667, 0.2231], ["Ga", 0.3333, 0.1667, 0.2231], ["Ga", 0.5, 0.5, 0.2231], ["Ga", 0.6667, 0.8333, 0.2231], ["Ga", 0.5, 0.0, 0.2231], ["Ga", 0.6667, 0.3333, 0.2231], ["Ga", 0.8333, 0.6667, 0.2231], ["Ga", 0.8333, 0.1667, 0.2231], ["N", 0.1667, 0.6667, 0.2368], ["N", 0.3333, 1.0, 0.2368], ["N", 0.1667, 0.1667, 0.2368], ["N", 0.3333, 0.5, 0.2368], ["N", 0.5, 0.8333, 0.2368], ["N", 0.5, 0.3333, 0.2368], ["N", 0.6667, 0.6667, 0.2368], ["N", 0.8333, 1.0, 0.2368], ["N", 0.6667, 0.1667, 0.2368], ["N", 0.8333, 0.5, 0.2368], ["N", 0.0, 0.8333, 0.2368], ["N", 1.0, 0.3333, 0.2368], ["H", 0.3333, 1.0, 0.2587], ["H", 0.1667, 0.1667, 0.2587], ["H", 0.3333, 0.5, 0.2587], ["H", 0.5, 0.8333, 0.2587], ["H", 0.6667, 0.6667, 0.2587], ["H", 0.6667, 0.1667, 0.2587], ["H", 0.8333, 0.5, 0.2587], ["H", 0.0, 0.8333, 0.2587], ["H", 1.0, 0.3333, 0.2587], ["Sc", 0.6989, 0.8071, 0.8387], ["O", 0.7804, 0.8537, 0.751], ["O", 0.3459, 0.1023, 0.8578], ["O", 0.176, 0.8396, 0.9597], ["O", 0.947, 0.9981, 0.6977], ["Sc", 0.5069, 0.3229, 0.7744], ["O", 0.048, 0.7616, 0.8385], ["Sc", 0.2166, 0.9468, 0.8294], ["O", 0.6413, 0.1548, 0.855], ["O", 0.6584, 0.1935, 0.6915], ["Sc", 0.5428, 0.0173, 0.7162], ["Sc", 0.1043, 0.9916, 0.6709], ["O", 0.1714, 0.3483, 0.9607], ["O", 0.1647, 0.4238, 0.7415], ["Sc", 0.835, 0.6268, 0.8519], ["O", 0.3901, 0.68, 0.9597], ["Sc", 0.2632, 0.6167, 0.718], ["O", 0.336, 0.6714, 0.6417], ["O", 0.9073, 0.4877, 0.8463], ["O", 0.9532, 0.7558, 0.7609], ["O", 0.354, 0.1772, 0.8012], ["O", 0.3403, 0.168, 0.9602], ["O", 0.2047, 0.1815, 0.6941], ["O", 0.4935, 0.1647, 0.9156], ["O", 0.4234, 0.6498, 0.7471], ["O", 0.3505, 0.8731, 0.9108], ["O", 0.5089, 0.5107, 0.6442], ["Sc", 0.9911, 0.6513, 0.6681], ["Sc", 0.347, 0.0065, 0.9406], ["Sc", 0.6779, 0.1798, 0.9336], ["Sc", 0.7807, 0.3033, 0.8271], ["O", 0.6343, 0.0116, 0.9058], ["O", 0.7387, 0.7152, 0.871], ["Sc", 0.1071, 0.6292, 0.8207], ["Sc", 0.1797, 0.1561, 0.7804], ["O", 0.2585, 0.6024, 0.7955], ["Ga", 0.1495, 0.8434, 0.759], ["O", 0.0115, 0.5054, 0.9602], ["O", 0.1247, 0.2908, 0.8024], ["Sc", 0.3347, 0.3369, 0.6666], ["O", 0.2442, 0.7611, 0.7422], ["Sc", 0.6047, 0.7934, 0.7275], ["O", 0.3325, 0.2984, 0.748], ["Sc", 0.4929, 0.8331, 0.928], ["O", 0.3298, 0.8559, 0.853], ["Sc", 0.5306, 0.5436, 0.8751], ["O", 0.0531, 0.9921, 0.8059], ["O", 0.9947, 0.1442, 0.7554], ["Sc", 0.4972, 0.1657, 0.663], ["Sc", 0.022, 0.6686, 0.9385], ["O", 0.655, 0.3646, 0.8055], ["Sc", 0.4659, 0.2914, 0.8393], ["O", 0.48, 0.4704, 0.9617], ["Sc", 0.3447, 0.1579, 0.7212], ["Sc", 0.0535, 0.2115, 0.7151], ["O", 0.4441, 0.4146, 0.9106], ["Sc", 0.4579, 0.0325, 0.8766], ["O", 0.6911, 0.4682, 0.7514], ["O", 0.1501, 0.4384, 0.9091], ["O", 0.9749, 0.9925, 0.6419], ["O", 0.8311, 0.1808, 0.9606], ["Ga", 0.3357, 0.465, 0.7601], ["Sc", 0.7823, 0.0552, 0.7646], ["O", 0.1927, 0.3438, 0.6394], ["O", 0.426, 0.6679, 0.9029], ["Sc", 0.4994, 0.6756, 0.6665], ["Sc", 0.8776, 0.8106, 0.7183], ["O", 0.193, 0.0184, 0.7477], ["Sc", 0.0078, 0.3491, 0.7735], ["O", 0.8326, 0.2594, 0.7448], ["O", 0.3688, 0.3892, 0.8514], ["O", 0.7914, 0.9441, 0.802], ["O", 0.9991, 0.3148, 0.6865], ["O", 0.0232, 0.8091, 0.694], ["Sc", 0.2698, 0.7023, 0.882], ["O", 0.5098, 0.9978, 0.9598], ["O", 0.0636, 0.6303, 0.8988], ["Sc", 0.942, 0.1256, 0.8245], ["O", 0.8517, 0.279, 0.9067], ["Sc", 0.3213, 0.8333, 0.6666], ["O", 0.9608, 0.4979, 0.7899], ["O", 0.4951, 0.3264, 0.6879], ["O", 0.4998, 0.6679, 0.8418], ["O", 0.3209, 0.162, 0.6431], ["Sc", 0.0095, 0.3416, 0.9394], ["Ga", 0.4901, 0.3271, 0.9392], ["Sc", 0.8127, 0.5518, 0.7842], ["O", 0.7, 0.979, 0.7048], ["O", 0.6737, 0.6951, 0.6969], ["O", 0.9881, 0.4827, 0.6414], ["O", 0.1818, 0.5492, 0.8514], ["Ga", 0.8855, 0.8527, 0.7871], ["O", 0.4432, 0.7889, 0.6964], ["Sc", 0.1535, 0.4745, 0.6618], ["O", 0.5221, 0.1862, 0.7415], ["Sc", 0.7211, 0.3349, 0.7265], ["O", 0.84, 0.1969, 0.7988], ["O", 0.8124, 0.1494, 0.6421], ["Sc", 0.37, 0.7798, 0.7754], ["Sc", 0.8305, 0.3105, 0.6663], ["O", 0.4696, 0.9907, 0.6416], ["O", 0.8281, 0.6393, 0.6434], ["O", 0.3696, 0.0113, 0.6933], ["Sc", 0.6697, 0.5039, 0.6699], ["O", 0.6653, 0.3326, 0.6422], ["O", 0.3213, 0.5027, 0.6871], ["Sc", 0.0095, 0.434, 0.8776], ["O", 0.434, 0.4643, 0.7914], ["O", 0.564, 0.9317, 0.7549], ["Ga", 0.7711, 0.122, 0.8768], ["O", 0.7901, 0.692, 0.8116], ["Sc", 0.3367, 0.4949, 0.9322], ["Sc", 0.8063, 0.9917, 0.6665], ["O", 0.8226, 0.4814, 0.6907], ["O", 0.6451, 0.3226, 0.9586], ["O", 0.2344, 0.8405, 0.7943], ["O", 0.8068, 0.9967, 0.8577], ["O", 0.9257, 0.2599, 0.8527], ["O", 0.8706, 0.679, 0.9584], ["O", 0.1528, 0.829, 0.6439], ["Sc", 0.3253, 0.5014, 0.8247], ["O", 0.159, 0.6413, 0.685], ["O", 0.6551, 0.8317, 0.643], ["O", 0.6351, 0.4504, 0.8595]]}, "definitions": "The barrier for holes is the channel's valence edge less the insulator's, and that for electrons is the insulator's conduction edge less the channel's. By our own rule, the glass's valence edge passes over one filled level for every 20 anions, which in oxides usually puts it 0.2 to 0.7 eV under the highest, and with nitrogen can put it further. Its conduction edge passes over up to as many empty levels that are spread over fewer than ten atoms.", "run_times": ["r²SCAN and HSE06 on the channel's crystal (4 atoms): 11 s on 16 vCPUs (Intel Xeon).", "melt, quench and vibrations of the glass with PET-MAD, 6 runs (105 atoms): 1,717 to 2,238 s each on 4 vCPUs (AMD EPYC).", "r²SCAN relaxation of the glass in the DFT code, 6 runs (105 atoms): 118 to 232 s each on 16 vCPUs (AMD EPYC, Intel Xeon).", "levels of the glass in the DFT code, once with HSE06 and twice with dielectric-dependent PBE0, 6 runs (105 atoms): 243 to 508 s each on 16 vCPUs (AMD EPYC, Intel Xeon).", "melt and quench of the insulator on the channel with PET-MAD, 10 runs (292 atoms): 1,080 to 1,748 s each on 16 vCPUs (AMD EPYC).", "r²SCAN relaxation of the stack in the DFT code, 10 runs (382 atoms): 403 to 910 s each on 16 vCPUs (AMD EPYC, Intel Xeon)."]}